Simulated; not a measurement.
{"formula": "Mg2MnHfO6", "space_group": "R3", "property": "band gap", "method": {"name": "HSE06, without phonons or spin–orbit coupling, but for the values that name the coupling", "program": "dft", "known_error": "In our tests on 44 magnetic insulators of 3d metals, HSE06 missed the measured gap, mostly an edge of absorption, by 0.7 eV on average, and was usually too wide."}, "notes": ["The least direct gap is taken within one spin.", "Excitations within a partly filled d shell can absorb light far below this gap.", "That is with the moments along c, and is only an estimate, since a magnet's band edges may be other states in the two methods.", "Coordinates of k are in the reciprocal axes of the conventional cell.", "The remaining notes are on the crystal's structure and ground state.", "r²SCAN+U can choose the wrong magnetic order, or give one to a crystal that really has none."], "structure": {"cell": {"a": 5.121, "c": 13.762}, "sites": [["Mg", "3a", 0, 0, 0], ["Mg", "3a", 0, 0, 0.4936], ["Mn", "3a", 0, 0, 0.7015], ["Hf", "3a", 0, 0, 0.2088], ["O", "9b", 0.0386, 0.337, 0.7715], ["O", "9b", 0.0479, 0.6784, 0.2772]], "relaxed_in": "r²SCAN+U (U = 1.7 eV on Mn)", "starting_structure": "a calculated one from the Alexandria database"}, "values": {"band_gap_eV": 3.61, "gap_type": "indirect", "valence_top_at": "Γ", "conduction_bottom_at": "zone-boundary point k = (0, 0.5, 1)", "least_direct_gap_eV": 3.71, "least_direct_gap_at": "Γ", "band_gap_with_spin_orbit_eV": 3.61, "sizes_of_the_largest_moments_within_atomic_spheres_μB": {"Mn": 2.66}}, "ground_state": {"method": "r²SCAN+U", "program": "dft", "energy_above_hull_meV_per_atom": 83, "band_gap_eV": 2.48, "band_gap_with_spin_orbit_eV": 2.48, "magnetic_order": "ferromagnetic"}, "notes_on_the_results": {"notes": ["Both edges belong to the majority spin.", "Spin–orbit coupling doesn't change the gap in r²SCAN+U on this structure, and so is taken not to change HSE06's."]}, "run_times": {"this_property": ["HSE06 single point with band energies (10 atoms, 4×4×4 k-mesh, bands at 1 k-point, spin-polarised): 21 s on 16 vCPUs (AMD EPYC)."]}}